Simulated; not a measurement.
{"series": "Ions by the loss of NH2 from MMe(NH2), in the gas", "what_changes": "the central atom, M", "about": "These values are gathered from the members' own records, and the series may have further members that aren't given here. A pair of members is compared in the methods that have both. The methods disagree on it if two put it in opposite orders, each by more than any stated margin, and it's otherwise too close to tell if one is within that margin. Signs are counted likewise. A percentage is null where the mean size is within the margin. Agreement between methods doesn't show that they're right.", "quantities": [{"quantity": "the threshold at 0 K of dissociative attachment, with the electron on what is lost, in eV", "methods_and_checks": ["A threshold is the least energy that an electron has to bring for the parts at rest, with no barrier or resonance calculated, and a negative one means that the step gives out energy. Single points in PySCF, in a triple-zeta basis with diffuse functions (quadruple zeta for CCSD(T)), on ωB97X-D3(BJ) structures, with a shared spin–orbit shift and, unless the value is vertical, zero-point energy. A member may never have been made. Each ion has the lowest form that any start reached. Other isomers weren't searched for, and may lie lower. Thresholds of attachment aren't checked against measurements."], "members": [{"member": "e⁻ + MgMe(NH2) → MgMe + NH2⁻", "ωB97M-V": 3.0, "PBE0-D3(BJ)": 2.85, "r²SCAN-D4": 2.83, "B2GP-PLYP-D3(BJ)": 2.92, "CCSD(T)": 2.94}, {"member": "e⁻ + BMe(NH2) → BMe + NH2⁻", "ωB97M-V": 3.82, "PBE0-D3(BJ)": 4.28, "r²SCAN-D4": 4.31, "B2GP-PLYP-D3(BJ)": 3.99, "CCSD(T)": 3.71}, {"member": "e⁻ + AlMe(NH2) → AlMe + NH2⁻", "ωB97M-V": 2.17, "PBE0-D3(BJ)": 2.49, "r²SCAN-D4": 2.61, "B2GP-PLYP-D3(BJ)": 2.36, "CCSD(T)": 2.22}, {"member": "e⁻ + GaMe(NH2) → GaMe + NH2⁻", "ωB97M-V": 1.38, "PBE0-D3(BJ)": 1.58, "r²SCAN-D4": 1.65, "B2GP-PLYP-D3(BJ)": 1.49, "CCSD(T)": 1.38}, {"member": "e⁻ + InMe(NH2) → InMe + NH2⁻", "ωB97M-V": 0.97, "PBE0-D3(BJ)": 1.08, "r²SCAN-D4": 1.14, "B2GP-PLYP-D3(BJ)": 0.93, "CCSD(T)": 0.87}, {"member": "e⁻ + SiMe(NH2) → SiMe + NH2⁻", "ωB97M-V": 3.91, "PBE0-D3(BJ)": 3.85, "r²SCAN-D4": 3.79, "B2GP-PLYP-D3(BJ)": 3.82, "CCSD(T)": 3.78}, {"member": "e⁻ + GeMe(NH2) → GeMe + NH2⁻", "ωB97M-V": 3.09, "PBE0-D3(BJ)": 3.15, "r²SCAN-D4": 3.12, "B2GP-PLYP-D3(BJ)": 3.13, "CCSD(T)": 3.08}, {"member": "e⁻ + SnMe(NH2) → SnMe + NH2⁻", "ωB97M-V": 2.56, "PBE0-D3(BJ)": 2.61, "r²SCAN-D4": 2.59, "B2GP-PLYP-D3(BJ)": 2.59, "CCSD(T)": 2.54}], "agreement": {"margin": 0.05, "all methods": {"on_each_member's_sign": {"agree": 8, "disagree": 0}, "on_each_pair's_order": {"agree": 26, "disagree": 1, "too_close_to_tell": 1}}, "PBE0-D3(BJ) against ωB97M-V": {"on_each_member's_sign": {"agree": 8, "disagree": 0}, "on_each_pair's_order": {"agree": 27, "disagree": 1}, "mean_difference": 0.124, "mean_absolute_difference_as_percent_of_the_mean_size": 6.7, "mean_absolute_difference_in_changes_between_members_as_percent_of_their_mean_size": 18.5}, "r²SCAN-D4 against ωB97M-V": {"on_each_member's_sign": {"agree": 8, "disagree": 0}, "on_each_pair's_order": {"agree": 26, "disagree": 1, "too_close_to_tell": 1}, "mean_difference": 0.142, "mean_absolute_difference_as_percent_of_the_mean_size": 8.2, "mean_absolute_difference_in_changes_between_members_as_percent_of_their_mean_size": 23.0}, "B2GP-PLYP-D3(BJ) against ωB97M-V": {"on_each_member's_sign": {"agree": 8, "disagree": 0}, "on_each_pair's_order": {"agree": 27, "disagree": 1}, "mean_difference": 0.0412, "mean_absolute_difference_as_percent_of_the_mean_size": 3.6, "mean_absolute_difference_in_changes_between_members_as_percent_of_their_mean_size": 10.2}, "CCSD(T) against ωB97M-V": {"on_each_member's_sign": {"agree": 8, "disagree": 0}, "on_each_pair's_order": {"agree": 28, "disagree": 0}, "mean_difference": -0.0475, "mean_absolute_difference_as_percent_of_the_mean_size": 2.3, "mean_absolute_difference_in_changes_between_members_as_percent_of_their_mean_size": 5.9}}}, {"quantity": "the threshold at 0 K of dissociative ionisation, in eV", "methods_and_checks": ["A threshold is the least energy that an electron has to bring for the parts at rest, with no barrier or resonance calculated, and a negative one means that the step gives out energy. Single points in PySCF, in a triple-zeta basis with diffuse functions (quadruple zeta for CCSD(T)), on ωB97X-D3(BJ) structures, with a shared spin–orbit shift and, unless the value is vertical, zero-point energy. A member may never have been made. Each ion has the lowest form that any start reached. Other isomers weren't searched for, and may lie lower. The check that follows covers only the members that are marked as within it. On 16 measured thresholds of dissociative ionisation (of halomethanes, three hydrides and three carbonyls), ωB97M-V is off by a mean of 0.25 eV (2.1%), which passes the limit of 3% that was set beforehand, as do its trends."], "members": [{"member": "e⁻ + MgMe(NH2) → MgMe⁺ + NH2 + 2 e⁻", "ωB97M-V": 10.2, "PBE0-D3(BJ)": 10.09, "r²SCAN-D4": 10.09, "B2GP-PLYP-D3(BJ)": 10.16, "CCSD(T)": 10.24}, {"member": "e⁻ + BMe(NH2) → BMe⁺ + NH2 + 2 e⁻", "ωB97M-V": 13.28, "PBE0-D3(BJ)": 13.35, "r²SCAN-D4": 13.2, "B2GP-PLYP-D3(BJ)": 13.25, "CCSD(T)": 13.3}, {"member": "e⁻ + AlMe(NH2) → AlMe⁺ + NH2 + 2 e⁻", "ωB97M-V": 10.58, "PBE0-D3(BJ)": 10.67, "r²SCAN-D4": 10.7, "B2GP-PLYP-D3(BJ)": 10.68, "CCSD(T)": 10.8}, {"member": "e⁻ + GaMe(NH2) → GaMe⁺ + NH2 + 2 e⁻", "ωB97M-V": 9.87, "PBE0-D3(BJ)": 9.84, "r²SCAN-D4": 9.9, "B2GP-PLYP-D3(BJ)": 9.89, "CCSD(T)": 9.99}, {"member": "e⁻ + InMe(NH2) → InMe⁺ + NH2 + 2 e⁻", "ωB97M-V": 9.05, "PBE0-D3(BJ)": 8.91, "r²SCAN-D4": 8.93, "B2GP-PLYP-D3(BJ)": 8.9, "CCSD(T)": 9.01}, {"member": "e⁻ + SiMe(NH2) → SiMe⁺ + NH2 + 2 e⁻", "ωB97M-V": 11.37, "PBE0-D3(BJ)": 11.48, "r²SCAN-D4": 11.49, "B2GP-PLYP-D3(BJ)": 11.42, "CCSD(T)": 11.51}, {"member": "e⁻ + GeMe(NH2) → GeMe⁺ + NH2 + 2 e⁻", "ωB97M-V": 10.66, "PBE0-D3(BJ)": 10.7, "r²SCAN-D4": 10.77, "B2GP-PLYP-D3(BJ)": 10.73, "CCSD(T)": 10.81}, {"member": "e⁻ + SnMe(NH2) → SnMe⁺ + NH2 + 2 e⁻", "ωB97M-V": 9.96, "PBE0-D3(BJ)": 9.93, "r²SCAN-D4": 9.99, "B2GP-PLYP-D3(BJ)": 9.96, "CCSD(T)": 10.04}], "agreement": {"margin": 0.05, "all methods": {"on_each_member's_sign": {"agree": 8, "disagree": 0}, "on_each_pair's_order": {"agree": 26, "disagree": 0, "too_close_to_tell": 2}}, "PBE0-D3(BJ) against ωB97M-V": {"on_each_member's_sign": {"agree": 8, "disagree": 0}, "on_each_pair's_order": {"agree": 27, "disagree": 0, "too_close_to_tell": 1}, "mean_difference": 0.0, "mean_absolute_difference_as_percent_of_the_mean_size": 0.7, "mean_absolute_difference_in_changes_between_members_as_percent_of_their_mean_size": 7.9}, "r²SCAN-D4 against ωB97M-V": {"on_each_member's_sign": {"agree": 8, "disagree": 0}, "on_each_pair's_order": {"agree": 28, "disagree": 0}, "mean_difference": 0.0125, "mean_absolute_difference_as_percent_of_the_mean_size": 0.8, "mean_absolute_difference_in_changes_between_members_as_percent_of_their_mean_size": 8.6}, "B2GP-PLYP-D3(BJ) against ωB97M-V": {"on_each_member's_sign": {"agree": 8, "disagree": 0}, "on_each_pair's_order": {"agree": 27, "disagree": 0, "too_close_to_tell": 1}, "mean_difference": 0.0025, "mean_absolute_difference_as_percent_of_the_mean_size": 0.5, "mean_absolute_difference_in_changes_between_members_as_percent_of_their_mean_size": 6.5}, "CCSD(T) against ωB97M-V": {"on_each_member's_sign": {"agree": 8, "disagree": 0}, "on_each_pair's_order": {"agree": 26, "disagree": 0, "too_close_to_tell": 2}, "mean_difference": 0.0913, "mean_absolute_difference_as_percent_of_the_mean_size": 1.0, "mean_absolute_difference_in_changes_between_members_as_percent_of_their_mean_size": 7.1}}}, {"quantity": "the threshold at 0 K of dissociative attachment, with the electron on what remains, in eV", "methods_and_checks": ["A threshold is the least energy that an electron has to bring for the parts at rest, with no barrier or resonance calculated, and a negative one means that the step gives out energy. Single points in PySCF, in a triple-zeta basis with diffuse functions (quadruple zeta for CCSD(T)), on ωB97X-D3(BJ) structures, with a shared spin–orbit shift and, unless the value is vertical, zero-point energy. A member may never have been made. Each ion has the lowest form that any start reached. Other isomers weren't searched for, and may lie lower. Thresholds of attachment aren't checked against measurements."], "members": [{"member": "e⁻ + MgMe(NH2) → MgMe⁻ + NH2", "ωB97M-V": 2.8, "PBE0-D3(BJ)": 2.58, "r²SCAN-D4": 2.62, "B2GP-PLYP-D3(BJ)": 2.78, "CCSD(T)": 2.73}, {"member": "e⁻ + InMe(NH2) → InMe⁻ + NH2", "ωB97M-V": 1.54, "PBE0-D3(BJ)": 1.4, "r²SCAN-D4": 1.37, "B2GP-PLYP-D3(BJ)": 1.47, "CCSD(T)": 1.44}, {"member": "e⁻ + SiMe(NH2) → SiMe⁻ + NH2", "ωB97M-V": 3.88, "PBE0-D3(BJ)": 3.49, "r²SCAN-D4": 3.32, "B2GP-PLYP-D3(BJ)": 3.72, "CCSD(T)": 3.67}, {"member": "e⁻ + GeMe(NH2) → GeMe⁻ + NH2", "ωB97M-V": 3.05, "PBE0-D3(BJ)": 2.84, "r²SCAN-D4": 2.69, "B2GP-PLYP-D3(BJ)": 3.03, "CCSD(T)": 2.97}, {"member": "e⁻ + SnMe(NH2) → SnMe⁻ + NH2", "ωB97M-V": 2.41, "PBE0-D3(BJ)": 2.21, "r²SCAN-D4": 2.08, "B2GP-PLYP-D3(BJ)": 2.4, "CCSD(T)": 2.33}], "agreement": {"margin": 0.05, "all methods": {"on_each_member's_sign": {"agree": 5, "disagree": 0}, "on_each_pair's_order": {"agree": 10, "disagree": 0}}, "PBE0-D3(BJ) against ωB97M-V": {"on_each_member's_sign": {"agree": 5, "disagree": 0}, "on_each_pair's_order": {"agree": 10, "disagree": 0}, "mean_difference": -0.232, "mean_absolute_difference_as_percent_of_the_mean_size": 8.5, "mean_absolute_difference_in_changes_between_members_as_percent_of_their_mean_size": 9.8}, "r²SCAN-D4 against ωB97M-V": {"on_each_member's_sign": {"agree": 5, "disagree": 0}, "on_each_pair's_order": {"agree": 10, "disagree": 0}, "mean_difference": -0.32, "mean_absolute_difference_as_percent_of_the_mean_size": 11.7, "mean_absolute_difference_in_changes_between_members_as_percent_of_their_mean_size": 18.0}, "B2GP-PLYP-D3(BJ) against ωB97M-V": {"on_each_member's_sign": {"agree": 5, "disagree": 0}, "on_each_pair's_order": {"agree": 10, "disagree": 0}, "mean_difference": -0.056, "mean_absolute_difference_as_percent_of_the_mean_size": 2.0, "mean_absolute_difference_in_changes_between_members_as_percent_of_their_mean_size": 6.6}, "CCSD(T) against ωB97M-V": {"on_each_member's_sign": {"agree": 5, "disagree": 0}, "on_each_pair's_order": {"agree": 10, "disagree": 0}, "mean_difference": -0.108, "mean_absolute_difference_as_percent_of_the_mean_size": 3.9, "mean_absolute_difference_in_changes_between_members_as_percent_of_their_mean_size": 5.6}}}]}